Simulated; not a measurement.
{"series": "A radical breaks one of a surface atom's bonds (the etchant: F; the surface: α-cristobalite SiO₂(101) with 4.9 F per nm²; the site: 1; the atom's end groups at first: F; the atom that the radical attacks: the reacting one; the kind of bond: one to the solid; the earlier steps' gas: HF)", "what_changes": "the number of earlier steps on that atom", "about": "These values are gathered from the members' own records, and the series may have further members that aren't given here. A pair of members is compared in the methods that have both. The methods disagree on it if two put it in opposite orders, each by more than any stated margin, and it's otherwise too close to tell if one is within that margin. Signs are counted likewise. A percentage is null where the mean size is within the margin. Agreement between methods doesn't show that they're right.", "quantities": [{"quantity": "the barrier from the lowest earlier minimum on the surface to the saddle, in eV", "methods_and_checks": ["Plane-wave PAW DFT on slabs in the DFT code, with no zero-point terms. A learned potential proposed the structures, r²SCAN+rVV10 converged them, and any other method is a single point on those. For five abstractions of H from silanes and germane by H or Br atoms in the gas, whose measured activation energies are 0.03 to 0.22 eV, r²SCAN+rVV10 and HSE06-D3(BJ) gave no barrier, and CCSD(T) on r²SCAN+rVV10's paths was 67% too low, so all missed our mark. The highest step of one atom's removal didn't predict the measured activation energies of eight whole etches of Si and SiO₂, and missed our mark. Three of those, all by halogens or their atoms, had a stage for which no path to a stable product was found, and the other five were off by 0.8 eV on average (about 80%). RPBE has no dispersion term, so can put a state that dispersion binds, as it does a large adsorbed molecule, far too high. The methods' agreement is therefore also counted without it. A value “on a cluster” is a hybrid's on the slab, corrected to the named method on a cluster that is cut from it, and so isn't independent of that hybrid's."], "members": [{"member": "0, (*O)₃SiF, bond to *O (a back bond)", "note": "Its own record lists a doubt. Its path was found by leading the etchant in along one line, and a free one may react elsewhere first.", "r²SCAN+rVV10": 0.06, "CCSD(T) on a cluster": 0.29, "HSE06-D3(BJ)": 0.14, "rev-vdW-DF2": -0.02, "RPBE": 0.02, "ωB97M-V": 0.17}, {"member": "1, (*O)₂SiF₂, bond to *O (a back bond)", "note": "Its own record lists a doubt.", "r²SCAN+rVV10": 0.06, "CCSD(T) on a cluster": 0.25, "HSE06-D3(BJ)": 0.12, "rev-vdW-DF2": -0.01, "RPBE": 0.01, "ωB97M-V": 0.15}, {"member": "2, (*O)SiF₃, bond to *O (a back bond)", "note": "Its own record lists a doubt.", "r²SCAN+rVV10": 0.27, "CCSD(T) on a cluster": 0.67, "HSE06-D3(BJ)": 0.4, "rev-vdW-DF2": 0.02, "RPBE": 0.03, "ωB97M-V on a cluster": 0.47}], "agreement": {"margin": 0.03, "all methods but CCSD(T) on a cluster and RPBE and ωB97M-V on a cluster": {"on_each_member's_sign": {"agree": 0, "disagree": 0, "too_close_to_tell": 3}, "on_each_pair's_order": {"agree": 1, "disagree": 0, "too_close_to_tell": 2}}, "all methods": {"on_each_member's_sign": {"agree": 0, "disagree": 0, "too_close_to_tell": 3}, "on_each_pair's_order": {"agree": 0, "disagree": 0, "too_close_to_tell": 3}}, "HSE06-D3(BJ) against r²SCAN+rVV10": {"on_each_member's_sign": {"agree": 3, "disagree": 0}, "on_each_pair's_order": {"agree": 2, "disagree": 0, "too_close_to_tell": 1}, "mean_difference": 0.09, "mean_absolute_difference_as_percent_of_the_mean_size": 69.2, "mean_absolute_difference_in_changes_between_members_as_percent_of_their_mean_size": 33.3}, "rev-vdW-DF2 against r²SCAN+rVV10": {"on_each_member's_sign": {"agree": 0, "disagree": 0, "too_close_to_tell": 3}, "on_each_pair's_order": {"agree": 1, "disagree": 0, "too_close_to_tell": 2}, "mean_difference": -0.133, "mean_absolute_difference_as_percent_of_the_mean_size": 102.6, "mean_absolute_difference_in_changes_between_members_as_percent_of_their_mean_size": 85.7}, "ωB97M-V against r²SCAN+rVV10": {"on_each_member's_sign": {"agree": 2, "disagree": 0}, "on_each_pair's_order": {"agree": 0, "disagree": 0, "too_close_to_tell": 1}, "mean_difference": 0.1, "mean_absolute_difference_as_percent_of_the_mean_size": 166.7, "mean_absolute_difference_in_changes_between_members_as_percent_of_their_mean_size": null}, "CCSD(T) on a cluster against r²SCAN+rVV10": {"on_each_member's_sign": {"agree": 3, "disagree": 0}, "on_each_pair's_order": {"agree": 2, "disagree": 0, "too_close_to_tell": 1}, "mean_difference": 0.273, "mean_absolute_difference_as_percent_of_the_mean_size": 210.3, "mean_absolute_difference_in_changes_between_members_as_percent_of_their_mean_size": 100.0}, "RPBE against r²SCAN+rVV10": {"on_each_member's_sign": {"agree": 0, "disagree": 0, "too_close_to_tell": 3}, "on_each_pair's_order": {"agree": 0, "disagree": 0, "too_close_to_tell": 3}, "mean_difference": -0.11, "mean_absolute_difference_as_percent_of_the_mean_size": 84.6, "mean_absolute_difference_in_changes_between_members_as_percent_of_their_mean_size": 95.2}}}, {"quantity": "the largest rise on the whole way from the reactants to the products, any desorption included, in eV", "methods_and_checks": ["Plane-wave PAW DFT on slabs in the DFT code, with no zero-point terms. A learned potential proposed the structures, r²SCAN+rVV10 converged them, and any other method is a single point on those. For five abstractions of H from silanes and germane by H or Br atoms in the gas, whose measured activation energies are 0.03 to 0.22 eV, r²SCAN+rVV10 and HSE06-D3(BJ) gave no barrier, and CCSD(T) on r²SCAN+rVV10's paths was 67% too low, so all missed our mark. The highest step of one atom's removal didn't predict the measured activation energies of eight whole etches of Si and SiO₂, and missed our mark. Three of those, all by halogens or their atoms, had a stage for which no path to a stable product was found, and the other five were off by 0.8 eV on average (about 80%). RPBE has no dispersion term, so can put a state that dispersion binds, as it does a large adsorbed molecule, far too high. The methods' agreement is therefore also counted without it. A value “on a cluster” is a hybrid's on the slab, corrected to the named method on a cluster that is cut from it, and so isn't independent of that hybrid's."], "members": [{"member": "0, (*O)₃SiF, bond to *O (a back bond)", "note": "Its own record lists a doubt. Its path was found by leading the etchant in along one line, and a free one may react elsewhere first.", "r²SCAN+rVV10": 0.06, "CCSD(T) on a cluster": 0.34, "HSE06-D3(BJ)": 0.14, "rev-vdW-DF2": 0.0, "RPBE": 0.02, "ωB97M-V": 0.17}, {"member": "1, (*O)₂SiF₂, bond to *O (a back bond)", "note": "Its own record lists a doubt.", "r²SCAN+rVV10": 0.06, "CCSD(T) on a cluster": 0.32, "HSE06-D3(BJ)": 0.12, "rev-vdW-DF2": 0.0, "RPBE": 0.01, "ωB97M-V": 0.15}, {"member": "2, (*O)SiF₃, bond to *O (a back bond)", "note": "Its own record lists a doubt.", "r²SCAN+rVV10": 0.41, "CCSD(T) on a cluster": 0.67, "HSE06-D3(BJ)": 0.4, "rev-vdW-DF2": 0.32, "RPBE": 0.07, "ωB97M-V on a cluster": 0.47}], "agreement": {"margin": 0.03, "all methods but CCSD(T) on a cluster and RPBE and ωB97M-V on a cluster": {"on_each_member's_sign": {"agree": 1, "disagree": 0, "too_close_to_tell": 2}, "on_each_pair's_order": {"agree": 2, "disagree": 0, "too_close_to_tell": 1}}, "all methods": {"on_each_member's_sign": {"agree": 1, "disagree": 0, "too_close_to_tell": 2}, "on_each_pair's_order": {"agree": 2, "disagree": 0, "too_close_to_tell": 1}}, "HSE06-D3(BJ) against r²SCAN+rVV10": {"on_each_member's_sign": {"agree": 3, "disagree": 0}, "on_each_pair's_order": {"agree": 2, "disagree": 0, "too_close_to_tell": 1}, "mean_difference": 0.0433, "mean_absolute_difference_as_percent_of_the_mean_size": 28.3, "mean_absolute_difference_in_changes_between_members_as_percent_of_their_mean_size": 25.7}, "rev-vdW-DF2 against r²SCAN+rVV10": {"on_each_member's_sign": {"agree": 1, "disagree": 0, "too_close_to_tell": 2}, "on_each_pair's_order": {"agree": 2, "disagree": 0, "too_close_to_tell": 1}, "mean_difference": -0.07, "mean_absolute_difference_as_percent_of_the_mean_size": 39.6, "mean_absolute_difference_in_changes_between_members_as_percent_of_their_mean_size": 8.6}, "ωB97M-V against r²SCAN+rVV10": {"on_each_member's_sign": {"agree": 2, "disagree": 0}, "on_each_pair's_order": {"agree": 0, "disagree": 0, "too_close_to_tell": 1}, "mean_difference": 0.1, "mean_absolute_difference_as_percent_of_the_mean_size": 166.7, "mean_absolute_difference_in_changes_between_members_as_percent_of_their_mean_size": null}, "CCSD(T) on a cluster against r²SCAN+rVV10": {"on_each_member's_sign": {"agree": 3, "disagree": 0}, "on_each_pair's_order": {"agree": 2, "disagree": 0, "too_close_to_tell": 1}, "mean_difference": 0.267, "mean_absolute_difference_as_percent_of_the_mean_size": 150.9, "mean_absolute_difference_in_changes_between_members_as_percent_of_their_mean_size": 5.7}, "RPBE against r²SCAN+rVV10": {"on_each_member's_sign": {"agree": 1, "disagree": 0, "too_close_to_tell": 2}, "on_each_pair's_order": {"agree": 2, "disagree": 0, "too_close_to_tell": 1}, "mean_difference": -0.143, "mean_absolute_difference_as_percent_of_the_mean_size": 81.1, "mean_absolute_difference_in_changes_between_members_as_percent_of_their_mean_size": 85.7}}}, {"quantity": "the saddle's energy from the gas, in eV", "methods_and_checks": ["Plane-wave PAW DFT on slabs in the DFT code, with no zero-point terms. A learned potential proposed the structures, r²SCAN+rVV10 converged them, and any other method is a single point on those. For five abstractions of H from silanes and germane by H or Br atoms in the gas, whose measured activation energies are 0.03 to 0.22 eV, r²SCAN+rVV10 and HSE06-D3(BJ) gave no barrier, and CCSD(T) on r²SCAN+rVV10's paths was 67% too low, so all missed our mark. The highest step of one atom's removal didn't predict the measured activation energies of eight whole etches of Si and SiO₂, and missed our mark. Three of those, all by halogens or their atoms, had a stage for which no path to a stable product was found, and the other five were off by 0.8 eV on average (about 80%). RPBE has no dispersion term, so can put a state that dispersion binds, as it does a large adsorbed molecule, far too high. The methods' agreement is therefore also counted without it. A value “on a cluster” is a hybrid's on the slab, corrected to the named method on a cluster that is cut from it, and so isn't independent of that hybrid's."], "members": [{"member": "0, (*O)₃SiF, bond to *O (a back bond)", "note": "Its own record lists a doubt. Its path was found by leading the etchant in along one line, and a free one may react elsewhere first.", "r²SCAN+rVV10": -0.33, "CCSD(T) on a cluster": 0.34, "HSE06-D3(BJ)": 0.01, "rev-vdW-DF2": -0.56, "RPBE": -0.17, "ωB97M-V": 0.04}, {"member": "1, (*O)₂SiF₂, bond to *O (a back bond)", "note": "Its own record lists a doubt.", "r²SCAN+rVV10": -0.31, "CCSD(T) on a cluster": 0.32, "HSE06-D3(BJ)": 0.01, "rev-vdW-DF2": -0.55, "RPBE": -0.21, "ωB97M-V": 0.05}, {"member": "2, (*O)SiF₃, bond to *O (a back bond)", "note": "Its own record lists a doubt.", "r²SCAN+rVV10": 0.03, "CCSD(T) on a cluster": 0.67, "HSE06-D3(BJ)": 0.36, "rev-vdW-DF2": -0.23, "RPBE": 0.07, "ωB97M-V on a cluster": 0.41}], "agreement": {"margin": 0.03, "all methods but CCSD(T) on a cluster and RPBE and ωB97M-V on a cluster": {"on_each_member's_sign": {"agree": 0, "disagree": 3}, "on_each_pair's_order": {"agree": 2, "disagree": 0, "too_close_to_tell": 1}}, "all methods": {"on_each_member's_sign": {"agree": 0, "disagree": 3}, "on_each_pair's_order": {"agree": 2, "disagree": 0, "too_close_to_tell": 1}}, "HSE06-D3(BJ) against r²SCAN+rVV10": {"on_each_member's_sign": {"agree": 0, "disagree": 0, "too_close_to_tell": 3}, "on_each_pair's_order": {"agree": 2, "disagree": 0, "too_close_to_tell": 1}, "mean_difference": 0.33, "mean_absolute_difference_as_percent_of_the_mean_size": 147.8, "mean_absolute_difference_in_changes_between_members_as_percent_of_their_mean_size": 5.6}, "rev-vdW-DF2 against r²SCAN+rVV10": {"on_each_member's_sign": {"agree": 2, "disagree": 0, "too_close_to_tell": 1}, "on_each_pair's_order": {"agree": 2, "disagree": 0, "too_close_to_tell": 1}, "mean_difference": -0.243, "mean_absolute_difference_as_percent_of_the_mean_size": 109.0, "mean_absolute_difference_in_changes_between_members_as_percent_of_their_mean_size": 8.3}, "ωB97M-V against r²SCAN+rVV10": {"on_each_member's_sign": {"agree": 0, "disagree": 2}, "on_each_pair's_order": {"agree": 0, "disagree": 0, "too_close_to_tell": 1}, "mean_difference": 0.365, "mean_absolute_difference_as_percent_of_the_mean_size": 114.1, "mean_absolute_difference_in_changes_between_members_as_percent_of_their_mean_size": null}, "CCSD(T) on a cluster against r²SCAN+rVV10": {"on_each_member's_sign": {"agree": 0, "disagree": 2, "too_close_to_tell": 1}, "on_each_pair's_order": {"agree": 2, "disagree": 0, "too_close_to_tell": 1}, "mean_difference": 0.647, "mean_absolute_difference_as_percent_of_the_mean_size": 289.6, "mean_absolute_difference_in_changes_between_members_as_percent_of_their_mean_size": 11.1}, "RPBE against r²SCAN+rVV10": {"on_each_member's_sign": {"agree": 2, "disagree": 0, "too_close_to_tell": 1}, "on_each_pair's_order": {"agree": 2, "disagree": 0, "too_close_to_tell": 1}, "mean_difference": 0.1, "mean_absolute_difference_as_percent_of_the_mean_size": 44.8, "mean_absolute_difference_in_changes_between_members_as_percent_of_their_mean_size": 33.3}}}, {"quantity": "the adsorption energy, in eV", "methods_and_checks": ["Plane-wave PAW DFT on slabs in the DFT code, with no zero-point terms. A learned potential proposed the structures, r²SCAN+rVV10 converged them, and any other method is a single point on those. For five abstractions of H from silanes and germane by H or Br atoms in the gas, whose measured activation energies are 0.03 to 0.22 eV, r²SCAN+rVV10 and HSE06-D3(BJ) gave no barrier, and CCSD(T) on r²SCAN+rVV10's paths was 67% too low, so all missed our mark. The highest step of one atom's removal didn't predict the measured activation energies of eight whole etches of Si and SiO₂, and missed our mark. Three of those, all by halogens or their atoms, had a stage for which no path to a stable product was found, and the other five were off by 0.8 eV on average (about 80%). RPBE has no dispersion term, so can put a state that dispersion binds, as it does a large adsorbed molecule, far too high. The methods' agreement is therefore also counted without it. A value “on a cluster” is a hybrid's on the slab, corrected to the named method on a cluster that is cut from it, and so isn't independent of that hybrid's."], "members": [{"member": "0, (*O)₃SiF, bond to *O (a back bond)", "note": "Its own record lists a doubt.", "r²SCAN+rVV10": -0.39, "CCSD(T) on a cluster": 0.05, "HSE06-D3(BJ)": -0.13, "rev-vdW-DF2": -0.54, "RPBE": -0.2, "ωB97M-V": -0.13}, {"member": "1, (*O)₂SiF₂, bond to *O (a back bond)", "note": "Its own record lists a doubt.", "r²SCAN+rVV10": -0.37, "CCSD(T) on a cluster": 0.07, "HSE06-D3(BJ)": -0.12, "rev-vdW-DF2": -0.54, "RPBE": -0.21, "ωB97M-V": -0.11}, {"member": "2, (*O)SiF₃, bond to *O (a back bond)", "note": "Its own record lists a doubt.", "r²SCAN+rVV10": -0.23, "CCSD(T) on a cluster": -0.01, "HSE06-D3(BJ)": -0.04, "rev-vdW-DF2": -0.25, "RPBE": 0.04, "ωB97M-V on a cluster": -0.06}], "agreement": {"margin": 0.03, "all methods but CCSD(T) on a cluster and RPBE and ωB97M-V on a cluster": {"on_each_member's_sign": {"agree": 3, "disagree": 0}, "on_each_pair's_order": {"agree": 2, "disagree": 0, "too_close_to_tell": 1}}, "all methods": {"on_each_member's_sign": {"agree": 0, "disagree": 3}, "on_each_pair's_order": {"agree": 0, "disagree": 2, "too_close_to_tell": 1}}, "HSE06-D3(BJ) against r²SCAN+rVV10": {"on_each_member's_sign": {"agree": 3, "disagree": 0}, "on_each_pair's_order": {"agree": 2, "disagree": 0, "too_close_to_tell": 1}, "mean_difference": 0.233, "mean_absolute_difference_as_percent_of_the_mean_size": 70.7, "mean_absolute_difference_in_changes_between_members_as_percent_of_their_mean_size": 43.8}, "rev-vdW-DF2 against r²SCAN+rVV10": {"on_each_member's_sign": {"agree": 3, "disagree": 0}, "on_each_pair's_order": {"agree": 2, "disagree": 0, "too_close_to_tell": 1}, "mean_difference": -0.113, "mean_absolute_difference_as_percent_of_the_mean_size": 34.3, "mean_absolute_difference_in_changes_between_members_as_percent_of_their_mean_size": 93.8}, "ωB97M-V against r²SCAN+rVV10": {"on_each_member's_sign": {"agree": 2, "disagree": 0}, "on_each_pair's_order": {"agree": 0, "disagree": 0, "too_close_to_tell": 1}, "mean_difference": 0.26, "mean_absolute_difference_as_percent_of_the_mean_size": 68.4, "mean_absolute_difference_in_changes_between_members_as_percent_of_their_mean_size": null}, "CCSD(T) on a cluster against r²SCAN+rVV10": {"on_each_member's_sign": {"agree": 0, "disagree": 2, "too_close_to_tell": 1}, "on_each_pair's_order": {"agree": 0, "disagree": 2, "too_close_to_tell": 1}, "mean_difference": 0.367, "mean_absolute_difference_as_percent_of_the_mean_size": 111.1, "mean_absolute_difference_in_changes_between_members_as_percent_of_their_mean_size": 137.5}, "RPBE against r²SCAN+rVV10": {"on_each_member's_sign": {"agree": 2, "disagree": 1}, "on_each_pair's_order": {"agree": 2, "disagree": 0, "too_close_to_tell": 1}, "mean_difference": 0.207, "mean_absolute_difference_as_percent_of_the_mean_size": 62.6, "mean_absolute_difference_in_changes_between_members_as_percent_of_their_mean_size": 68.8}}}, {"quantity": "the reaction energy, in eV", "methods_and_checks": ["Plane-wave PAW DFT on slabs in the DFT code, with no zero-point terms. A learned potential proposed the structures, r²SCAN+rVV10 converged them, and any other method is a single point on those. For five abstractions of H from silanes and germane by H or Br atoms in the gas, whose measured activation energies are 0.03 to 0.22 eV, r²SCAN+rVV10 and HSE06-D3(BJ) gave no barrier, and CCSD(T) on r²SCAN+rVV10's paths was 67% too low, so all missed our mark. The highest step of one atom's removal didn't predict the measured activation energies of eight whole etches of Si and SiO₂, and missed our mark. Three of those, all by halogens or their atoms, had a stage for which no path to a stable product was found, and the other five were off by 0.8 eV on average (about 80%). RPBE has no dispersion term, so can put a state that dispersion binds, as it does a large adsorbed molecule, far too high. The methods' agreement is therefore also counted without it. A value “on a cluster” is a hybrid's on the slab, corrected to the named method on a cluster that is cut from it, and so isn't independent of that hybrid's."], "members": [{"member": "0, (*O)₃SiF, bond to *O (a back bond)", "note": "Its own record lists a doubt.", "r²SCAN+rVV10": -1.02, "CCSD(T) on a cluster": -0.74, "HSE06-D3(BJ)": -0.77, "rev-vdW-DF2": -1.13, "RPBE": -0.9, "ωB97M-V": -0.82}, {"member": "1, (*O)₂SiF₂, bond to *O (a back bond)", "note": "Its own record lists a doubt. It's to the lowest product found, which is at another bond or site than the path. The path's own is -0.87 eV in r²SCAN+rVV10.", "r²SCAN+rVV10": -1.07, "CCSD(T) on a cluster": -0.8, "HSE06-D3(BJ)": -0.86, "rev-vdW-DF2": -1.22, "RPBE": -1.12, "ωB97M-V": -0.87}, {"member": "2, (*O)SiF₃, bond to *O (a back bond)", "note": "Its own record lists a doubt.", "r²SCAN+rVV10": -0.72, "CCSD(T) on a cluster": -0.48, "HSE06-D3(BJ)": -0.53, "rev-vdW-DF2": -1.04, "RPBE": -1.38, "ωB97M-V on a cluster": -0.52}], "agreement": {"margin": 0.03, "all methods but CCSD(T) on a cluster and RPBE and ωB97M-V on a cluster": {"on_each_member's_sign": {"agree": 3, "disagree": 0}, "on_each_pair's_order": {"agree": 3, "disagree": 0}}, "all methods": {"on_each_member's_sign": {"agree": 3, "disagree": 0}, "on_each_pair's_order": {"agree": 1, "disagree": 2}}, "HSE06-D3(BJ) against r²SCAN+rVV10": {"on_each_member's_sign": {"agree": 3, "disagree": 0}, "on_each_pair's_order": {"agree": 3, "disagree": 0}, "mean_difference": 0.217, "mean_absolute_difference_as_percent_of_the_mean_size": 23.1, "mean_absolute_difference_in_changes_between_members_as_percent_of_their_mean_size": 17.1}, "rev-vdW-DF2 against r²SCAN+rVV10": {"on_each_member's_sign": {"agree": 3, "disagree": 0}, "on_each_pair's_order": {"agree": 3, "disagree": 0}, "mean_difference": -0.193, "mean_absolute_difference_as_percent_of_the_mean_size": 20.6, "mean_absolute_difference_in_changes_between_members_as_percent_of_their_mean_size": 60.0}, "ωB97M-V against r²SCAN+rVV10": {"on_each_member's_sign": {"agree": 2, "disagree": 0}, "on_each_pair's_order": {"agree": 1, "disagree": 0}, "mean_difference": 0.2, "mean_absolute_difference_as_percent_of_the_mean_size": 19.1, "mean_absolute_difference_in_changes_between_members_as_percent_of_their_mean_size": 0.0}, "CCSD(T) on a cluster against r²SCAN+rVV10": {"on_each_member's_sign": {"agree": 3, "disagree": 0}, "on_each_pair's_order": {"agree": 3, "disagree": 0}, "mean_difference": 0.263, "mean_absolute_difference_as_percent_of_the_mean_size": 28.1, "mean_absolute_difference_in_changes_between_members_as_percent_of_their_mean_size": 11.4}, "RPBE against r²SCAN+rVV10": {"on_each_member's_sign": {"agree": 3, "disagree": 0}, "on_each_pair's_order": {"agree": 1, "disagree": 2}, "mean_difference": -0.197, "mean_absolute_difference_as_percent_of_the_mean_size": 29.5, "mean_absolute_difference_in_changes_between_members_as_percent_of_their_mean_size": 222.9}}}]}